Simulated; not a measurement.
{"formula": "SrTm2O4", "space_group": "Pnma", "property": "electronic permittivity and Born charges", "method": {"name": "HSE06 perturbation theory, with the ions held, on the structure from r²SCAN", "program": "our DFT code", "known_error": "In our tests of HSE06 on 19 crystals without moments, the electronic permittivity was typically 2% from the measured one, and at worst 35% too low, but no tested crystal had 4f in the core."}, "notes": ["The indices and the reflectance, at normal incidence, hold well below the gap and above the vibrations, and the polarisability is by Clausius and Mossotti's relation. A single permittivity is a mean over directions, and the single index and the reflectance follow from the mean electronic permittivity. The principal indices are listed lowest first, and the birefringence is their spread.", "Tensors have x along a and y in the plane of a and b, and a Born tensor is that of the atom at its site's listed position, with a row for each direction of the field. An element's sites are numbered in the structure's order.", "The structure's stability wasn't tested in HSE06.", "The remaining notes are on the crystal's structure and ground state.", "Tm is calculated as trivalent, with its 4f electrons held in the core, so their moment and levels are left out. Its PAW file is pslibrary's, regenerated with an added f projector that was set by agreement with VASP.", "Tm's empty 4f level may really lie below the conduction band, and narrow the gap.", "The gap in r²SCAN is usually too narrow, unless a real 4f level lies inside it."], "caution": "Some of these results are doubtful; see the notes after them.", "values": {"electronic_permittivity": 3.65, "refractive_index": 1.91, "principal_refractive_indices": [1.891, 1.911, 1.933], "birefringence": 0.042, "reflectance_below_the_gap": 0.098, "electronic_polarisability_Å3_per_formula_unit": 11.0, "electronic_permittivity_tensor": [[3.58, 0, 0], [0, 3.74, 0], [0, 0, 3.65]], "born_charges_e": [{"site": "Sr", "mean": 2.48, "tensor": [[2.62, 0, 0.06], [0, 2.36, 0], [0.06, 0, 2.45]]}, {"site": "Tm1", "mean": 3.7, "tensor": [[3.37, 0, -0.15], [0, 3.87, 0], [-0.08, 0, 3.87]]}, {"site": "Tm2", "mean": 3.65, "tensor": [[3.43, 0, -0.22], [0, 4.03, 0], [-0.14, 0, 3.48]]}, {"site": "O1", "mean": -2.45, "tensor": [[-2.32, 0, -0.03], [0, -2.61, 0], [0.08, 0, -2.42]]}, {"site": "O2", "mean": -2.47, "tensor": [[-2.82, 0, -0.05], [0, -2.58, 0], [-0.05, 0, -2.0]]}, {"site": "O3", "mean": -2.44, "tensor": [[-2.3, 0, 0.02], [0, -2.57, 0], [-0.01, 0, -2.44]]}, {"site": "O4", "mean": -2.47, "tensor": [[-1.98, 0, 0.36], [0, -2.5, 0], [0.5, 0, -2.93]]}]}, "structure": {"cell": {"a": 9.966, "b": 3.344, "c": 11.744}, "sites": [["Sr", "4c", 0.2467, 0.25, 0.1504], ["Tm", "4c", 0.0745, 0.25, 0.388], ["Tm", "4c", 0.0781, 0.25, 0.8907], ["O", "4c", 0.0747, 0.25, 0.5764], ["O", "4c", 0.2898, 0.25, 0.8296], ["O", "4c", 0.3773, 0.25, 0.5201], ["O", "4c", 0.4827, 0.25, 0.2834]], "relaxed_in": "r²SCAN", "starting_structure": "a measured one from the Crystallography Open Database"}, "ground_state": {"method": "r²SCAN", "program": "our DFT code", "energy_above_hull_meV_per_atom": 0, "magnetic_order_without_4f_moments": "none"}, "notes_on_the_results": {"notes": ["The field's k-mesh was a little too coarse. So HSE06's response is corrected by two thirds of the change that r²SCAN shows from that mesh to a converged one, since HSE06's electronic permittivity changed by about that share in our tests. Uncorrected, the mean electronic permittivity is 3.62."]}, "run_times": {"this_property": ["Our DFT code, HSE06 single point (28 atoms, 6 k-points): 58 s on 16 vCPUs (AMD EPYC).", "Our DFT code, HSE06 DFPT permittivity and Born charges with their ground state (28 atoms, 6 k-points): 10 min on 16 vCPUs (AMD EPYC).", "Our DFT code, r²SCAN DFPT permittivity and Born charges with their ground state, 2 runs (28 atoms): 60 s (6 k-points) and 6.7 min (24 k-points, 160-point k-mesh for the field's response in a reduced basis) on 16 vCPUs (AMD EPYC).", "Together these used 5.0 vCPU-hours."]}}